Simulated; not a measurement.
{"formula": "Sr2PdPt4Ga3", "space_group": "P-4m2", "property": "Bader charges", "method": {"name": "r²SCAN, with Bader's analysis of the density", "program": "our DFT code", "known_error": "In our tests on over 100 crystals, our DFT code's and VASP's mean charges of an element differed by 0.01 e in the median, and by about 0.3 e at most, in perchlorates, where our DFT code's match a calculation with all the electrons."}, "notes": ["Sites are numbered by element in the order of the structure's list, and are given only where an element's atoms differ by 0.05 e or more.", "A Bader charge is not an oxidation state: in a salt it's usually smaller, and in an alloy it also counts how the atoms share the space.", "Our own script averages the atoms' charges, and gives any maximum of the density on a bond between two like atoms of a non-metal or metalloid to those atoms.", "Electrons between the atoms, as in an electride, count as an atom's unless the density has a maximum there.", "The values leave out spin–orbit coupling."], "structure": {"cell": {"a": 4.207, "c": 11.017}, "sites": [["Sr", "2g", 0, 0.5, 0.2441], ["Pd", "1a", 0, 0, 0], ["Pt", "1c", 0.5, 0.5, 0.5], ["Pt", "1d", 0, 0, 0.5], ["Pt", "2g", 0, 0.5, 0.8516], ["Ga", "1b", 0.5, 0.5, 0], ["Ga", "2g", 0, 0.5, 0.6285]], "relaxed_in": "r²SCAN", "starting_structure": "a calculated one from the Alexandria database"}, "values": {"mean_charges_e": {"Sr": 1.42, "Pd": -0.29, "Pt": -1.02, "Ga": 0.51}, "charges_of_unlike_sites_e": {"Pt1": -0.88, "Pt2": -0.86, "Pt3": -1.17}, "mean_basin_volumes_Å3": {"Sr": 17.4, "Pd": 19.2, "Pt": 24.3, "Ga": 14.6}}, "ground_state": {"method": "r²SCAN", "program": "our DFT code", "energy_above_hull_meV_per_atom": 70, "magnetic_order": "none"}, "run_times": {"this_property": ["Our DFT code, r²SCAN single point with Bader charges (10 atoms, 432 k-points): 45 s on 4 vCPUs (AMD EPYC)."]}}